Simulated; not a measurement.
{"formula": "Rb2BiHBr6", "space_group": "Cm", "property": "refractive index and optical absorption", "method": {"name": "r²SCAN+rVV10 by independent particles, moved to HSE06's gap, without excitons, local fields, phonons or spin–orbit coupling", "program": "dft", "known_error": "In our tests on 54 crystals with direct gaps over 1.2 eV, it missed the refractive index measured below the gap by 3% on average, while Abbe numbers were about a quarter too high, and absorption near the edge was often only half the measured."}, "notes": ["If p, d or f levels of Bi form a band edge, spin–orbit coupling mixes them, which can shrink the spread between polarisations.", "The onsets share the error of HSE06's gap. In our tests on 56 compounds of Tl, Pb or Bi, HSE06 without spin–orbit coupling missed the measured gap by 0.5 eV on average, and was usually too wide.", "Coordinates of k are in the reciprocal axes of the conventional cell.", "The remaining notes are on the crystal's structure and ground state.", "Without spin–orbit coupling, the gap in r²SCAN+rVV10 of a compound of Pb, Bi or Po can be far wider than the real one, as it is in PbTe and Bi₂Te₃.", "With spin–orbit coupling a gap in r²SCAN+rVV10 is usually too narrow, so it needn't be nearer the real one than the gap without."], "caution": "Some of these results are doubtful; see the notes after them.", "structure": {"cell": {"a": 10.452, "b": 11.938, "c": 7.254, "beta": 133.65}, "sites": [["Rb", "4b", 0, 0.2487, 0], ["Bi", "2a", 0.0203, 0, 0.5215], ["H", "2a", 0.7201, 0, 0.8007], ["Br", "2a", 0.1846, 0, 0.3542], ["Br", "2a", 0.3259, 0, 0.0178], ["Br", "2a", 0.66, 0, 0.9527], ["Br", "2a", 0.7805, 0, 0.6196], ["Br", "4b", 0.0004, 0.2391, 0.502]], "relaxed_in": "r²SCAN+rVV10", "starting_structure": "a calculated one from the Alexandria database"}, "values": {"refractive_index_at_long_wavelengths": 1.97, "electronic_permittivity": 3.88, "refractive_index_at_589_nm": 2.05, "refractive_index_at_589_nm_by_polarisation": {"at 62° from a": 1.97, "along b": 2.01, "at 19° from c": 2.16}, "birefringence_at_long_wavelengths": 0.161, "birefringence_at_589_nm": 0.192, "abbe_number": 16, "onset_of_direct_absorption_at_1_per_μm_eV": 4.06, "onset_above_band_gap_eV": 0.16, "onset_of_direct_absorption_at_10_per_μm_eV": 4.12, "direct_absorption_at_589_nm_per_μm": 0, "efficiency_of_an_ideal_solar_cell_0.5_μm_thick_by_direct_absorption_percent": 0.0}, "ground_state": {"method": "r²SCAN+rVV10", "program": "dft", "energy_above_hull_meV_per_atom": 23, "magnetic_order": "none"}, "notes_on_the_results": {"notes": ["Every transition is moved up by 0.49 eV, which makes the least direct gap 4.06 eV, as in HSE06. The band gap in HSE06 is 3.90 eV, and without phonons nothing is absorbed between the two.", "The transition across r²SCAN+rVV10's least direct gap, at the zone-boundary point k = (0.5, 0.5, 0), is allowed: its Kane energy 2|p|²/m is 1.95 eV, as a mean over polarisations.", "Some polarisation reaches 1 per μm at 4.06 eV, and at 4.28 eV all of them do, a spread of 0.22 eV. The first polarisation lies at 14° from a and the last at 57° from c, 89° apart.", "Up to 11 eV, the mean ε₂, smoothed by 0.1 eV, has peaks of 7.4 at 5.0 eV, 6.8 at 5.5 eV and 3.7 at 8.8 eV.", "Spin–orbit coupling, which is left out, narrows the least direct gap by 0.65 eV, and may move the onsets by as much. A solar cell's efficiency could be far from this one."]}, "run_times": {"this_property": ["HSE06 single point with band energies (10 atoms, 16 k-points, bands at 4 k-points): 18 s on 16 vCPUs (Intel Xeon).", "r²SCAN+rVV10 single point with independent-particle optics (10 atoms, 60 k-points, 95 bands, k·p interpolation between the k-points): 71 s on 4 vCPUs (Intel Xeon).", "r²SCAN+rVV10 single point with independent-particle optics (10 atoms, 60 k-points, 1 k-point for the optics, 28 empty bands): 77 s on 4 vCPUs (Intel Xeon).", "Together these used 15 vCPU-minutes."]}}